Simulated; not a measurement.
{"formula": "Ti2ZnIn", "space_group": "I4/mmm", "property": "relaxed structure and formation energy", "method": {"name": "r²SCAN", "program": "dft", "known_error": "On alloys and other crystals with few anions or none in our tests, it missed measured formation enthalpies by 0.05 eV per atom and volumes by 1.5% on average. Its competing phases and elements may have used any of our builds. Put on one zero, their energies agreed within 0.13 meV per atom in nine of ten, but about one magnetic run in fifty ended in another state."}, "notes": ["A learned potential took the relaxation's first steps, and DFT finished it. No distortion of lower symmetry was looked for, except any that an order of spins or orbitals brings, so the crystal may be unstable against one.", "The hull is built from a list of measured and predicted phases of these elements, in the same method. Most of those were relaxed by a learned potential and then loosely by DFT, which in a few left the potential's cell as it was.", "In our tests the cohesive energies of 22 transition metals missed by 0.4 eV per atom on average, and a compound carries its elements' errors in proportion.", "The states at the Fermi level are averaged over about 0.1 eV.", "The formation energy is relative to ω-Ti (lower in r²SCAN than its usual form), hcp Zn and tetragonal In.", "r²SCAN can give a metal moments that are too large, or that the real one lacks, and can choose the wrong order."], "values": {"formation_energy_eV_per_atom": -0.285, "energy_above_hull_meV_per_atom": 0, "cohesive_energy_eV_per_atom": 3.59, "band_gap_eV": 0.0, "states_at_fermi_level_per_eV_per_atom": 0.27, "unenhanced_sommerfeld_coefficient_mJ_per_K2_per_mol_of_atoms": 0.63, "density_g_per_cm3": 6.61, "volume_Å3_per_atom": 17.33, "magnetic_order": "antiferromagnetic", "kind_of_order_is_decided_in_this_method": true, "net_moment_μB_per_formula_unit": 0.0, "dimensions_of_bonding": 3, "is_polar": false, "nearest_neighbours_Å": {"Ti–Ti": 2.85, "Zn–In": 2.85}, "neighbours": {"Ti": "4 Ti at 2.85 Å, 4 Zn at 2.93 Å and 4 In at 2.93 Å [cuboctahedron]", "Zn": "4 In at 2.85 Å and 8 Ti at 2.93 Å [cuboctahedron]", "In": "4 Zn at 2.85 Å and 8 Ti at 2.93 Å [cuboctahedron]"}, "lowest_mixture_of_other_formulas": [{"formula": "Ti4Zn3In", "space_group": "P4/mmm", "share_of_atoms": 0.667, "formation_energy_eV_per_atom": -0.273, "structure_is_from": "Alexandria"}, {"formula": "TiIn", "space_group": "P4/mmm", "share_of_atoms": 0.333, "formation_energy_eV_per_atom": -0.263, "structure_is_from": "the Materials Project"}], "energy_above_that_mixture_meV_per_atom": -16}, "structure": {"cell": {"a": 4.033, "c": 8.524}, "sites": [["Ti", "4d", 0, 0.5, 0.25], ["Zn", "2a", 0, 0, 0], ["In", "2b", 0, 0, 0.5]], "relaxed_in": "r²SCAN", "before_relaxation": {"source": "a calculated one from the Alexandria database", "space_group": "I4/mmm", "cell": {"a": 4.076, "c": 8.352}, "sites": [["Ti", "4d", 0, 0.5, 0.25], ["Zn", "2a", 0, 0, 0], ["In", "2b", 0, 0, 0.5]]}}, "notes_on_the_results": {"notes": ["Another structure of this formula, one from Alexandria in space group P4/mmm, lies 2 meV per atom above the crystal, which counts as a tie, and has nearly the same volume.", "Its electrons could fill whole bands, but these overlap the next by at least 1.86 eV."]}, "run_times": {"relaxation_and_ground_state": ["The learned potential PET-MAD, first guess at the structure, which DFT may not use (4 atoms): 10 s on 4 vCPUs (AMD EPYC).", "r²SCAN single point, 10 runs: from 7 s (4 atoms, 432 k-points, light settings) to 28 s (8 atoms, 576 k-points, spin-polarised) on 4 vCPUs (Intel Xeon), summing to 2.0 min.", "r²SCAN single point, 2 runs (8 atoms, 288 k-points, spin-polarised, light settings): 4 s each on 16 vCPUs (AMD EPYC).", "r²SCAN relaxation (4 atoms, 600 k-points, spin-polarised, 5 steps): 16 s on 4 vCPUs (Intel Xeon).", "r²SCAN relaxation, 3 runs (spin-polarised): from 6 s (8 atoms, 294 k-points, 4 steps) to 14 s (4 atoms, 3,200 k-points, 5 steps) on 16 vCPUs (AMD EPYC), summing to 29 s.", "r²SCAN single point with band energies (8 atoms, 576 k-points, bands at 160 k-points, spin-polarised): 7 s on 16 vCPUs (AMD EPYC).", "Together these used 22 vCPU-minutes."]}}